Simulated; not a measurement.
{"step": "Si2H6* → 2 SiH3*", "covered_by": "O*, 15 in the cell, or 13.5 a nm²", "face": "Mo(321)", "about": "Part of a network of reactions for the thermal atomic layer deposition of Mo on itself. The slab was cut from the crystal at rev-vdW-DF2's lattice (a = 3.149 Å), and is 8.2 Å thick, with its lowest 45% of atoms held. It has narrow (110) terraces, between close-packed steps. In rev-vdW-DF2's tests of this slab with Cl, CO and an adatom, a finer k-mesh than the energies' moved an energy of adsorption by up to 0.02 eV (0.9%), a wider cell (where the site was the same) by 0.010 eV (0.5%), and more held layers by 0.007 eV (0.4%), where the percentages are of those energies' mean size.", "method": "Plane-wave PAW DFT in our DFT code. rev-vdW-DF2 made the structures and vibrations, from starts that learned potentials proposed, and r²SCAN+rVV10, optB88-vdW and RPBE are single points on those structures. optB88-vdW is close kin to rev-vdW-DF2, so their agreement shows little. RPBE has no dispersion, so it binds large fragments too weakly, to the slab and to each other. A star marks what is adsorbed. Energies are electronic, with no zero-point energy unless they say so. PET-MAD ran with D3 dispersion. The slab is Mo66, with its lowest 30 atoms held, in a cell of 1.11 nm² by 27.5 Å, with a dipole correction. Its k-mesh is 2×2 shifted for structures and 3×3 for energies, which are extrapolated from a Gaussian smearing of 0.2 eV. Each energy had a search for lower electronic states. rev-vdW-DF2's also tested for a magnet, and the other methods have spin only where it found one. In a bond or a structure the slab's atoms are marked (s) and the layer's (l), and z is from the slab's highest atom under the layer alone. Atoms count as bonded within 1.22 times the sum of their covalent radii plus 0.1 Å, and hollows of different stacking aren't told apart. Wavenumbers are with the slab held still, so by the reduced mass the stretch of a bond to one of its atoms is too low, by up to about half where that atom is much the lighter. The layer is held still too, so the stretch of a heavy atom's bond to one of its light atoms can be several times too low. The layer's copies are spectators, and whatever the equation names is added to them. Every structure has that same count, which stay whole on the slab but are arranged anew, and its energy is taken against the layer alone, as its own search arranged it, which needn't be the lowest way. What is added can squeeze the spectators into the rest of a small cell, which can cost more than on a wide face at this coverage. Only a metal atom that is added, bare or in a complex, may bond to spectators, and not if one of its ligands is their like. Any other bond to one counts as another species, and so as another step. Whether such a layer would form, or last at a process's temperature, isn't tested here. Each reactant and product is at its lowest found, in a cell of its own with the whole layer. But Si2H6* was sought by landing the free molecule, so a lower form may lie behind a barrier. A path may pass through such a form, and the values still count from the given one.", "the_layer_alone_in_rev-vdW-DF2": {"copies_by_their_bonds": {"O to 3 Mo": 7, "O to 4 Mo": 5, "O to 2 Mo": 3}}, "search": "The learned potential PET-MAD began 36 scans and 80 guesses with the bonds half made, and refined the lowest.", "known_errors": ["Against 15 barriers of small molecules on Ru, Rh, Ir and NiAl, derived from measurements (three are those of functionals that match molecular beams, one of them RPBE), the mean absolute error was 0.41 eV (46% of the mean size) in rev-vdW-DF2, 0.50 (55%) in r²SCAN+rVV10, 0.35 (39%) in optB88-vdW and 0.16 (18%) in RPBE. On average rev-vdW-DF2 put the 7 from the gas 0.56 eV (77%) too low, the 5 splittings on the surface 0.29 eV (31%) too low and the 3 recombinations 0.28 eV (22%) too high. In rev-vdW-DF2, 29 differences between them of over 0.2 eV (0.87 on average) were 58% off, and 86% had the right sign. So rev-vdW-DF2 missed our pass mark (0.2 eV and 25%, with differences under 50% off and 85% right in sign). RPBE met it. Trends between faces are barely tested. No measured case had a halogen, a precursor or a large ligand, or was on Mo or a silicide.", "That check is of clean faces. Among spectators only two values were checked, water's binding among O on Ru and CO's barrier to burning among O on Rh (with 0.44 of a layer, against the measured 0.5), and the mean absolute error was 0.18 eV (20% of the mean size) in rev-vdW-DF2, 0.33 (37%) in r²SCAN+rVV10, 0.18 (21%) in optB88-vdW and 0.27 (30%) in RPBE. These are too few for a pass.", "A lower arrangement may exist. A fragment that is no step's reactant has seldom had such a start.", "Of 161 random states and tops on covered faces, a search twice as long from another seed found one lower by over 0.1 eV for 29 (18%), by 1.12 eV at most, and only a higher one for 25. It found one for 1 of the 2 that had none.", "In 14 random cases with no spin in the narrower cells, VASP's r²SCAN+rVV10 gave the saddles' heights over their two ends within 0.008 eV of this program's on average (1.0% of their mean size), and 0.04 eV at worst."], "outcome": "Its barrier is unknown, which doesn't show that the step is slow. The search with the potential found no path from these reactants to these products. That may mean that the layer leaves it no room or reacts with it, or only that the search failed.", "notes": ["Si2H6* is bound differently on the clean face (Si to 3 Mo; H to 1 Mo (×2); Si to 1 Mo; H to 2 Mo), so the two faces' values are of unlike states."], "doubts": ["Some of these results are doubtful; see the notes after them."], "notes_on_the_results": {"doubts": ["In rev-vdW-DF2 2 of 7 starts of Si2H6* didn't stay as they were. The lowest of those became SiH3SiH2* + H*, 0.70 eV below the given state, which may be short-lived.", "On PET-MAD 9 of 56 starts of Si2H6* broke up, so it may split where it reaches the slab, as most of those starts put it in a ready hole in the layer. Its state is only the lowest that stayed whole.", "In rev-vdW-DF2 2 of 3 starts of Si2H6* on the clean face didn't stay as they were. The lowest of those became 2 SiH* + 4 H*, 3.87 eV below the given state, which may be short-lived.", "On PET-MAD 40 of 40 starts of Si2H6* on the clean face broke up, so it may split as it lands. Its state is only the lowest that stayed whole."]}, "run_times": ["a search for a fragment's layers with the learned potential PET-MAD (92 atoms): 1,956 s on 16 vCPUs (AMD EPYC).", "anneals by molecular dynamics, and relaxations with a learned potential, and not DFT (81 atoms): 141 s on one shared H100.", "relaxations with a learned potential, and not DFT (81 atoms): 2 s on one shared H100.", "rev-vdW-DF2 relaxation of a slab in our DFT code, 4 runs (81 atoms): 82 to 130 s each on 16 vCPUs (AMD EPYC).", "rev-vdW-DF2 single point on a slab in our DFT code, with a search for lower electronic states (81 atoms): 520 s on 16 vCPUs (AMD EPYC).", "a search for a fragment's poses with the learned potential PET-MAD (74 atoms): 221 s on 16 vCPUs (AMD EPYC).", "a search for a fragment's poses among spectators with the learned potential PET-MAD (89 atoms): 408 s on 16 vCPUs (AMD EPYC).", "a search for a step's saddles with the learned potential PET-MAD (89 atoms): 847 s on 16 vCPUs (Intel Xeon)."]}